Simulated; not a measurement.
{"formula": "AgNbO3", "space_group": "Pm-3m", "property": "infrared spectrum", "method": {"name": "r²SCAN, from the harmonic vibrations at Γ and the Born charges", "program": "dft", "known_error": "In our tests of r²SCAN on 200 measured infrared and Raman lines of 41 crystals, half of the frequencies were within 1.6% and nine in ten within 7%, soft ones worst, but no intensity was compared with a measurement."}, "notes": ["By symmetry, the optical modes are 3T1u, seen in infrared spectra alone; and T2u, seen in neither.", "Only a few kinds of bond are examined in naming a mode's motion, so it may also stretch others.", "The lines are at their harmonic, transverse frequencies, and a negative one is imaginary. Stability away from Γ wasn't calculated. Intensities are areas, averaged over directions and for a mole of the formula as it's written. A relative one has the largest as 100, and is null where symmetry forbids the line. Only the main shares of the kinetic energy are given.", "The remaining notes are on the crystal's structure and ground state.", "A real form can lie above another if it is made at high pressure or temperature. DFT can also misrank two forms, as r²SCAN puts rutile above anatase, and hcp Co above bcc.", "r²SCAN puts Cu's and Ag's filled d levels too high, so such a compound's gap is typically 0.8 to 1.5 eV too narrow, and can close."], "caution": "Some of these results are doubtful; see the notes after them.", "values": {"infrared_active_lines": 3, "strongest_line_cm-1": null, "as_calculated_for_the_unstable_structure": {"strongest_line_cm-1": null, "its_intensity_km_per_mol": null, "total_intensity_km_per_mol": 14058, "highest_polar_longitudinal_frequency_cm-1": 800, "lines": [{"frequency_cm-1": -192, "symmetry": "T1u", "relative_intensity": 100, "raman_active": false, "kinetic_energy": "O 69%, Nb 30%", "motion": "stretches Nb–O"}, {"frequency_cm-1": 75, "symmetry": "T1u", "relative_intensity": 0, "raman_active": false, "kinetic_energy": "Ag 56%, Nb 32%"}, {"frequency_cm-1": 149, "symmetry": "T2u", "relative_intensity": null, "raman_active": false, "kinetic_energy": "O 100%"}, {"frequency_cm-1": 500, "symmetry": "T1u", "relative_intensity": 38, "raman_active": false, "kinetic_energy": "O 100%", "motion": "stretches Nb–O"}]}}, "structure": {"cell": {"a": 3.961}, "sites": [["Ag", "1a", 0, 0, 0], ["Nb", "1b", 0.5, 0.5, 0.5], ["O", "3c", 0, 0.5, 0.5]], "relaxed_in": "r²SCAN", "starting_structure": "a calculated one from the Materials Project"}, "ground_state": {"method": "r²SCAN", "program": "dft", "energy_above_hull_meV_per_atom": 45, "magnetic_order": "none"}, "notes_on_the_results": {"notes": ["The mode at 192i cm⁻¹ would give the strongest line if its frequency were real. No line or strength counts as a value, since the structure is unstable.", "The Born charges, as means over directions and each element's atoms, are 1.51 for Ag, 9.52 for Nb and −3.68 for O. A line's dipole needn't follow from the mean Born charges, since their principal values run from −7.36 to −1.84 for O.", "An imaginary frequency means that in r²SCAN the crystal would distort along that vibration. Moving the atoms along the vibration at 192i cm⁻¹ would lower the space group to P4mm, R3m or Amm2, or further, depending on how its components are combined.", "The remaining notes are on the crystal's structure and ground state.", "The crystal lies 45 meV per atom above another structure of this formula, one built by analogy in space group C2/m.", "Another structure of this formula, a measured one (COD 1100916) in space group Pbcm, lies 29 meV per atom below the crystal."]}, "run_times": {"this_property": ["r²SCAN DFPT Γ-point phonons, permittivity and Born charges with their ground state (5 atoms, 256 k-points, further k-points of its own for the field's response): 20 s on 4 vCPUs (AMD EPYC)."]}}